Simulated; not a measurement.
{"formula": "C9H12N2O5", "space_group": "P2_1", "property": "relaxed structure and formation energy", "method": {"name": "r²SCAN+rVV10", "program": "dft", "known_error": "On molecular and organic crystals with hydrogen in our tests, none with a Hubbard U, it put 14 formation energies 0.1 eV per atom below their measured enthalpies, and made volumes 5% too small, on average. Its competing phases and elements may have used any of our builds. Put on one zero, their energies agreed within 0.13 meV per atom in nine of ten, but about one magnetic run in fifty ended in another state."}, "notes": ["The hull is built from a list of measured and predicted phases of these elements, in the same method. Most of those were relaxed by a learned potential and then loosely by DFT, which in a few left the potential's cell as it was.", "The formation energy leaves out zero-point energy, which matters with so much hydrogen, and in our tests those of compounds rich in N–H bonds lay 0.06 to 0.19 eV per atom below their measured enthalpies.", "The cohesive energy is relative to free atoms, and not to free molecules.", "An organic compound can lie far above the hull and still keep, since its bonds change only over high barriers.", "The groups are judged by their atoms' distances, and leave out bonds to metals.", "A label such as C1 counts that element's sites, in the structure's order.", "The formation energy is relative to graphite, H₂ molecules, O₂ molecules and N₂ molecules.", "Our list of phases has no other structure of this formula, so none was compared.", "In a crystal of molecules, the gap in r²SCAN+rVV10 was typically 35 to 45% narrower than by G₀W₀ in our tests."], "values": {"formation_energy_eV_per_atom": -0.473, "energy_above_hull_meV_per_atom": 161, "cohesive_energy_eV_per_atom": 4.8, "band_gap_eV": 4.07, "gap_is_direct": false, "least_direct_gap_eV": 4.09, "density_g_per_cm3": 1.72, "volume_Å3_per_atom": 7.86, "magnetic_order": "none", "covalent_groups_of_non_metals_per_formula_unit": {"C9H12N2O5": 1}, "dimensions_of_bonding": 0, "is_polar": true, "nearest_neighbours_Å": {"H–O": 0.97, "H–N": 1.02, "C–H": 1.09, "C–O": 1.22, "C–C": 1.5}, "neighbours": {"C1 and C3": "2 H at 1.09 Å (108 to 109° apart) and 2 C at 1.52 to 1.57 Å (C–C–C 104 to 106°)", "C2": "4 C (2 at 1.50 and 2 at 1.57 Å)", "C4 and C7": "1 O at 1.22 Å, 1 N at 1.36 to 1.37 Å and 1 C at 1.50 Å", "C5": "1 H at 1.09 Å, 1 O at 1.42 Å and 2 C at 1.52 and 1.53 Å", "C6": "1 H at 1.10 Å and 3 C (2 at 1.52 and 1 at 1.53 Å)", "C8": "2 H at 1.09 and 1.10 Å (106° apart), 1 O at 1.42 Å and 1 C at 1.52 Å (O–C–C 114°)", "C9": "1 O at 1.22 Å and 2 N at 1.37 and 1.38 Å", "H1, H2, H3, H4, H5, H8, H10 and H11": "1 C at 1.09 to 1.10 Å", "H6": "1 O at 0.97 Å, facing 1 O at 1.76 Å (O–H···O 176°)", "H7 and H12": "1 N at 1.02 to 1.03 Å, facing 1 O at 1.77 to 1.84 Å (N–H···O 158 to 172°)", "H9": "1 O at 0.97 Å, facing 1 O at 2.04 Å (O–H···O 160°)", "O1, O2 and O5": "1 C at 1.22 Å", "O3 and O4": "1 H at 0.97 Å and 1 C at 1.42 Å", "N1 and N2": "1 H at 1.02 to 1.03 Å and 2 C at 1.36 to 1.38 Å (C–N–C 125 to 126°)"}, "lowest_mixture_of_other_formulas": [{"formula": "(NH4)2CO3·H2O", "space_group": "Pnma", "share_of_atoms": 0.607, "formation_energy_eV_per_atom": -0.855, "structure_is_from": "OQMD"}, {"formula": "C", "share_of_atoms": 0.286}, {"formula": "H2O", "space_group": "R-3", "share_of_atoms": 0.107, "formation_energy_eV_per_atom": -1.067, "structure_is_from": "the Materials Project"}], "energy_above_that_mixture_meV_per_atom": 161}, "structure": {"cell": {"a": 7.314, "b": 6.751, "c": 9.357, "beta": 107.68}, "sites": [["C", "2a", 0.0149, 0, 0.1164], ["C", "2a", 0.0699, 0.4316, 0.7565], ["C", "2a", 0.0764, 0.0115, 0.3914], ["C", "2a", 0.0742, 0.2092, 0.7504], ["C", "2a", 0.1555, 0.1632, 0.1896], ["C", "2a", 0.25, 0.0824, 0.3476], ["C", "2a", 0.2641, 0.527, 0.7884], ["C", "2a", 0.3812, 0.2256, 0.4575], ["C", "2a", 0.4239, 0.2063, 0.8293], ["H", "2a", 0.0105, 0.1363, 0.4311], ["H", "2a", 0.0956, 0.8769, 0.0889], ["H", "2a", 0.096, 0.5463, 0.9849], ["H", "2a", 0.0788, 0.3008, 0.1955], ["H", "2a", 0.112, 0.8982, 0.4785], ["H", "2a", 0.2116, 0.4583, 0.425], ["H", "2a", 0.2477, 0.9646, 0.7752], ["H", "2a", 0.3371, 0.9542, 0.3369], ["H", "2a", 0.3544, 0.3182, 0.1358], ["H", "2a", 0.4662, 0.145, 0.5568], ["H", "2a", 0.4843, 0.2892, 0.4055], ["H", "2a", 0.4493, 0.9838, 0.1296], ["O", "2a", 0.0751, 0.614, 0.2815], ["O", "2a", 0.2838, 0.7056, 0.7778], ["O", "2a", 0.2822, 0.3768, 0.5096], ["O", "2a", 0.2836, 0.1956, 0.1037], ["O", "2a", 0.4271, 0.6111, 0.14], ["N", "2a", 0.2471, 0.1163, 0.7788], ["N", "2a", 0.4222, 0.4088, 0.8415]], "relaxed_in": "r²SCAN+rVV10", "before_relaxation": {"source": "a measured one from the Crystallography Open Database", "space_group": "P2_1", "cell": {"a": 7.467, "b": 6.802, "c": 9.673, "beta": 108.07}, "sites": [["C", "2a", 0.0145, 0, 0.1213], ["C", "2a", 0.0695, 0.432, 0.757], ["C", "2a", 0.0742, 0.0079, 0.3875], ["C", "2a", 0.0766, 0.21, 0.753], ["C", "2a", 0.1546, 0.1596, 0.1934], ["C", "2a", 0.2449, 0.0783, 0.347], ["C", "2a", 0.2592, 0.5275, 0.7867], ["C", "2a", 0.3744, 0.2187, 0.4555], ["C", "2a", 0.419, 0.2112, 0.8283], ["H", "2a", 0.0213, 0.1133, 0.4263], ["H", "2a", 0.0761, 0.8939, 0.0908], ["H", "2a", 0.0814, 0.5509, 0.96], ["H", "2a", 0.0896, 0.2784, 0.1979], ["H", "2a", 0.1088, 0.9048, 0.4569], ["H", "2a", 0.2203, 0.4339, 0.4343], ["H", "2a", 0.242, 0.9933, 0.7809], ["H", "2a", 0.3168, 0.9659, 0.3394], ["H", "2a", 0.3382, 0.2813, 0.1366], ["H", "2a", 0.4457, 0.1448, 0.5374], ["H", "2a", 0.4571, 0.2782, 0.4104], ["H", "2a", 0.4788, 0.9713, 0.1483], ["O", "2a", 0.0675, 0.6134, 0.2783], ["O", "2a", 0.2768, 0.7042, 0.7752], ["O", "2a", 0.2784, 0.3697, 0.5048], ["O", "2a", 0.2824, 0.1899, 0.1125], ["O", "2a", 0.4339, 0.6189, 0.1421], ["N", "2a", 0.2469, 0.12, 0.7838], ["N", "2a", 0.4159, 0.4125, 0.8367]]}}, "measured": ["Measured at 293 K: a = 7.467 Å, b = 6.802 Å, c = 9.673 Å and β = 108.07° (Averbuch-Pouchot et al., Acta Crystallographica E, 2002; COD 2000054). The relaxed volume is 5.8% smaller. In the measured cell, the relaxed fractional coordinates put every atom but H within 0.10 Å of its measured place, and every H within 0.28 Å. A measured place of H is often rough, above all where it was found with X-rays, which hardly see H and put it too near the atom that it is bonded to."], "notes_on_the_results": {"notes": ["DFT reaches this structure both by itself and after a learned potential has taken the relaxation's first steps. No distortion of lower symmetry was looked for, except any that an order of spins or orbitals brings, so the crystal may be unstable against one.", "Its volume ends 6% smaller than in the measured structure from which it began. The calculation leaves out thermal and zero-point expansion.", "The strongest bonds, judged by their lengths, form separate C₉H₁₂O₅N₂ groups, and the shortest contact between those is H–O at 1.76 Å. Between atoms other than H it is O–O at 2.73 Å.", "No moments survive from a start with parallel spins.", "The band gap is indirect, from a point near k = (0.22, 0, 0.18) to Γ. At their nearest, the two edges' k-points lie 0.27 Å⁻¹ apart. The least direct gap lies at Γ. Here k is in the reciprocal axes of the conventional cell."]}, "run_times": {"relaxation_and_ground_state": ["The learned potential PET-MAD, first guess at the structure, which DFT may not use (56 atoms): 20 s on 4 vCPUs (Intel Xeon).", "r²SCAN+rVV10 single point, 2 runs (56 atoms, 24 k-points, spin-polarised): 8 to 28 s each on 16 vCPUs.", "r²SCAN+rVV10 relaxation, 4 runs (56 atoms): from 21 s (18 k-points, 6 steps) to 50 s (24 k-points, 12 steps) on 16 vCPUs (Intel Xeon), summing to 2.2 min.", "r²SCAN+rVV10 single point with band energies, 2 runs (56 atoms, 24 k-points): 33 s (bands at 30 k-points) and 39 s (bands at 74 k-points) on 16 vCPUs (Intel Xeon).", "Together these used 66 vCPU-minutes."]}}